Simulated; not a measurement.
{"formula": "ScHf4Zr4", "space_group": "I4/mmm", "property": "plasma frequency and Fermi velocity", "method": {"name": "r²SCAN", "program": "The DFT code and BoltzTraP2 26.3.1", "known_error": "In our tests on 28 metals, its plasma frequencies missed the measured ones by 13% in the median and were mostly too high, most of all in the magnets Fe and FeSn, at 1.7 and 2.6 times the measured."}, "notes": ["BoltzTraP2 interpolated the bands from 1595 irreducible k-points. The sums over the Fermi surface are at 300 K, without spin–orbit coupling. The plasma frequency is Drude's, unscreened. All electrons are taken to have one mean free path λ, which isn't calculated. Correlations that make electrons heavier are left out."], "values": {"plasma_frequency_eV": 3.9, "rms_fermi_velocity_1e5_m_per_s": 3.07, "resistivity_times_mean_free_path_1e-16_ohm_m2": 10.9, "lowest_plasma_frequency_eV": 3.77, "highest_plasma_frequency_eV": 4.16, "resistivity_times_mean_free_path_along_best_axis_1e-16_ohm_m2": 9.36, "resistivity_times_mean_free_path_along_worst_axis_1e-16_ohm_m2": 11.9}, "structure": {"cell": {"a": 9.639, "c": 4.464}, "sites": [["Sc", "2a", 0, 0, 0], ["Hf", "8i", 0.3391, 0, 0], ["Zr", "8h", 0.3312, 0.3312, 0]], "relaxed_in": "r²SCAN", "starting_structure": "a calculated one from the Alexandria database"}, "ground_state": {"method": "r²SCAN", "program": "dft", "energy_above_hull_meV_per_atom": 96, "magnetic_order": "none"}, "notes_on_the_results": {"notes": ["The plasma frequency is 3.77 eV in the ab plane and 4.16 along c, with a root mean square of 3.90. On their own k-mesh, these sums have 1.43 states per eV and atom at the Fermi level.", "The resistivity times λ is 11.9 × 10⁻¹⁶ Ω m² in the ab plane and 9.36 along c, with a harmonic mean of 10.9."]}, "run_times": {"this_property": ["r²SCAN single point with band energies (9 atoms, 192 k-points, bands at 48 k-points): 33 s on 4 vCPUs (Intel Xeon).", "r²SCAN single point with band energies, 8 runs (9 atoms, 192 k-points): from 9 s (bands at 110 k-points) to 1.9 min (bands at 1,595 k-points) on 16 vCPUs (Intel Xeon), summing to 5.0 min.", "BoltzTraP2, band interpolation and Boltzmann transport, 5 runs (9 atoms, 11 bands): from 3 s (48 irreducible k-points) to 18 s (1,595 irreducible k-points) on 4 vCPUs (AMD EPYC), summing to 35 s.", "Together these used 85 vCPU-minutes."]}}